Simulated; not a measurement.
{"formula": "Cd4Te2SeS", "space_group": "I-42m", "property": "point defect", "of": {"defect": "Sm on Cd's site"}, "method": {"name": "HSE06 supercell at one k-point, with the atoms held where r²SCAN+rVV10 left them after a search in PBEsol, and corrected for its size, with the 4f electrons of Sm held in the core, as many as Sm³⁺ has", "program": "VASP 6.6.1, with our DFT code for the band gap and the permittivities, and pydefect 0.10.1 for the correction", "known_error": "This sort of defect wasn't checked systematically, but donors' levels deeper than 0.1 eV were 0.3 eV from measured ones on average, and anion vacancies' 0.5 eV; any level at which the 4f shell of Sm gains or loses an electron is missing, and so is any charge that needs one."}, "notes": ["Charges from +1 to −1 were calculated, in a supercell of 48 atoms whose images lie 11.7 Å apart. There, at one mean-value k-point, away from Γ, VASP relaxed eleven defect structures with PBEsol, and then, with r²SCAN+rVV10, the best at each charge that the defect held. A relaxation stops, often at its first step in the second functional, once it is predicted to gain under 4 meV more in the first or 8 meV in the second, and that gain is counted. One that runs out of steps may have up to 50 meV left. The size correction (after Kumagai and Oba) uses a static permittivity of 10.2 to 10.3 by axis.", "Only the nearest neighbours are listed, so longer bonds may be left out.", "A shallow level's depth isn't the hybrid's own, since the model takes its mass and permittivity from the study in r²SCAN.", "The remaining notes are on the crystal's structure and ground state.", "Without spin–orbit coupling, a narrow gap in r²SCAN+rVV10 of a compound of Sb, Te, Hg or Tl can be too wide as well as too narrow.", "With spin–orbit coupling a gap in r²SCAN+rVV10 is usually too narrow, so it needn't be nearer the real one than the gap without."], "caution": "Some of these results are doubtful; see the notes after them.", "values": {"host_band_gap_eV": 1.38, "stable_charges": [1, 0], "transition_levels": [{"charges": "+1/0", "above_valence_band_eV": 1.36, "below_conduction_band_eV": 0.01, "kind": "shallow donor"}]}, "structure": {"cell": {"a": 6.262, "c": 12.422}, "sites": [["Cd", "8i", 0.2426, 0.2426, 0.3871], ["Te", "4d", 0, 0.5, 0.25], ["Se", "2a", 0, 0, 0], ["S", "2b", 0, 0, 0.5]], "relaxed_in": "r²SCAN+rVV10", "starting_structure": "a calculated one from the Alexandria database"}, "ground_state": {"method": "r²SCAN+rVV10", "program": "our DFT code", "energy_above_hull_meV_per_atom": 26, "magnetic_order": "none"}, "notes_on_the_results": {"notes": ["VASP then ran HSE06 on two of the defect's structures and on the perfect cell, with the atoms held. Those are the states that were stable in r²SCAN or might become so, and the hybrid hasn't tested any other charge. The valence-band top is the perfect cell's highest level, moved by r²SCAN's step from its k-point to the true top, and the gap of 1.4 eV is HSE06's by our DFT code. These values leave out spin–orbit coupling, which narrows the ground state's gap by 0.21 eV.", "As the Fermi level rises through the gap, the defect's charge goes from +1 to 0. (+1/0) is shallow: no deeper state of its electron was found, and a hydrogen-like model with a calculated band mass of 0.12 free-electron masses binds it by roughly 0.015 eV. No negative state was found to be stable in the gap.", "Counting from the valence-band top, the study from r²SCAN+rVV10's energies, in the same gap, has (+1/0) shallow, about 0.015 eV from the conduction-band bottom by a hydrogen-like model.", "At a charge of +1, it has 1 S at 2.66 Å, 1 Se at 2.79 Å and 2 Te at 2.97 Å, where Cd had 1 S at 2.57 Å, 1 Se at 2.68 Å and 2 Te at 2.79 Å.", "In HSE06 some of the charge is in a band at a charge of 0, so that state is left out.", "The 4f electrons of Sm are held in the core, so any band edge, level or trapping that they would bring is left out. At a charge of −1 the extra electrons spread widely from each of the search's usual starting structures that settled in PBEsol, whose conduction band lies too low. So four distorted starting structures were relaxed again at a k-point where that band lies 0.65 eV higher. The lowest structure that kept those electrons localised was relaxed in r²SCAN+rVV10 at the usual k-point, and kept them there too.", "These further numbers aren't settled. A state at a charge of 0 isn't counted, since some of the charge is in a band. If it is counted, then by HSE06's own states, at +1 and 0, (+1/0) lies 0.62 eV inside the conduction band. The energy of so spread an electron depends on the cell. At its one k-point, the perfect crystal's lowest empty level lies 0.96 eV above the conduction-band bottom, and the electron gains up to 0.09 eV by exchange with itself."]}, "run_times": {"this_property": ["Our DFT code, r²SCAN single point, 2 runs (8 atoms): 8 s (36 k-points) and 11 s (147 k-points) on 4 vCPUs (Intel Xeon).", "Our DFT code, r²SCAN single point with band energies, 3 runs (8 atoms): from 9 s (5×5×5 k-mesh, bands at 3 k-points) to 32 s (5×5×5 k-mesh, bands at 61 k-points) on 4 vCPUs (Intel Xeon), summing to 52 s.", "Our DFT code, HSE06 single point with band energies (8 atoms, 75 k-points, bands at 1 k-point): 85 s on 16 vCPUs (Intel Xeon).", "Our DFT code, r²SCAN DFPT Γ-point phonons, permittivity and Born charges with their ground state (8 atoms, 5×5×5 k-mesh, 9×9×9 k-mesh for the density and further k-points of its own for the field's response): 3.0 min on 4 vCPUs (Intel Xeon 6975P-C).", "pydefect, finite-size charge corrections, 12 runs: 2 s each on 4 vCPUs, summing to 24 s.", "Its runs, timed or not, include those on the perfect crystal, and the semilocal search for the defect's structures."]}}